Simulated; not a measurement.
{"formula": "K2CuIBr6", "space_group": "I4/mmm", "property": "band gap", "method": {"name": "HSE06, without phonons or spin–orbit coupling, but for the values that name the coupling", "program": "dft", "known_error": "In our tests on 80 compounds of Cu or Ag, HSE06 missed the measured gap by 0.35 eV on average, and was usually too narrow."}, "notes": ["HSE06's band edges were sought on its k-mesh, at points where the ground state's bands lie at or near their edges, and where its own levels pointed to a narrower gap. So a place that symmetry doesn't fix is usually taken from those bands, and is only rough.", "The change that spin–orbit coupling makes to the gap is from HSE06 made self-consistent with it.", "Coordinates of k are in the reciprocal axes of the conventional cell.", "The remaining notes are on the crystal's structure and ground state.", "The ground state's two gaps alone don't show whether spin–orbit coupling has inverted the bands."], "values": {"band_gap_eV": 0.57, "gap_type": "indirect", "valence_top_at": "near k = (0, 0, 0.56)", "conduction_bottom_at": "Γ", "least_direct_gap_eV": 0.67, "least_direct_gap_at": "near k = (0, 0, 0.51)", "band_gap_with_spin_orbit_eV": 0.42, "least_direct_gap_with_spin_orbit_eV": 0.53}, "structure": {"cell": {"a": 7.652, "c": 11.505}, "sites": [["K", "4d", 0, 0.5, 0.25], ["Cu", "2a", 0, 0, 0], ["I", "2b", 0, 0, 0.5], ["Br", "4e", 0, 0, 0.2033], ["Br", "8h", 0.2459, 0.2459, 0]], "relaxed_in": "r²SCAN+rVV10", "starting_structure": "a calculated one from the Alexandria database"}, "ground_state": {"method": "r²SCAN+rVV10", "program": "dft", "energy_above_hull_meV_per_atom": 94, "band_gap_eV": 0.25, "band_gap_with_spin_orbit_eV": 0.15, "magnetic_order": "none"}, "run_times": {"this_property": ["HSE06 single point with band energies, 8 runs (10 atoms): from 14 s (3×3×3 k-mesh, bands at 6 k-points) to 41 s (75 k-points, bands at 5 k-points) on 16 vCPUs, summing to 3.3 min.", "HSE06 single point, 2 runs (10 atoms): 5 s (3×3×3 k-mesh) and 22 s (75 k-points) on 16 vCPUs.", "HSE06+SOC single point with band energies, 3 runs (10 atoms, 3×3×3 k-mesh): from 37 s (bands at 2 k-points) to 2.5 min (bands at 6 k-points) on 16 vCPUs, summing to 5.1 min.", "Together these used 2.4 vCPU-hours."]}}